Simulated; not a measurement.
{"formula": "Cs3Pm2YS6", "space_group": "C2/m", "property": "effective masses", "method": {"name": "r²SCAN+rVV10 without spin–orbit coupling or phonons, as the bare bands' conductivity masses, averaged over each edge's carriers at 300 K", "program": "Our DFT code and BoltzTraP2 26.3.1", "known_error": "We have no test with 4f electrons in the core, and in our tests against HSE06 with spin–orbit coupling, r²SCAN's mean masses were 8% off for the electrons of 12 semiconductors and 13% off for the holes of nine, which were mostly too light."}, "notes": ["A carrier's mass is the harmonic mean over directions.", "The distance to the next band is the least at one k-point, among the states within 0.1 eV of the edge.", "Real 4f levels, which are left out, can lie within the gap, and then take the place of a band edge.", "Coordinates of k are in the reciprocal axes of the conventional cell.", "The remaining notes are on the crystal's structure and ground state.", "Pm is calculated as trivalent, with its 4f electrons held in the core, so their moment and levels are left out. Its PAW file is pslibrary's, regenerated with an added f projector that was set by agreement with VASP.", "The gap in r²SCAN+rVV10 is usually too narrow, but the 4f levels that are left out, above all Pr's and Tb's, can really lie inside a wide gap, and make the real one narrower still."], "caution": "Some of these results are doubtful; see the notes after them.", "values": {"electron_mass_mₑ": 0.5, "electron_masses_by_direction_mₑ": {"along b": 0.46, "along a": 0.46, "normal to the ab plane": 0.59}, "electron_density_of_states_mass_mₑ": 1.2, "effective_density_of_conduction_states_at_300_K_per_cm3": 3.3e+19, "conduction_bottom_at": "zone-boundary point k = (0, 1, 0)", "distance_to_the_next_conduction_band_eV": 0.54, "hole_mass_mₑ": 1.1, "hole_masses_by_direction_mₑ": {"along b": 0.77, "along a": 0.77, "normal to the ab plane": 4.4}, "hole_density_of_states_mass_mₑ": 1.9, "effective_density_of_valence_states_at_300_K_per_cm3": 6.8e+19, "valence_top_at": "Γ", "distance_to_the_next_valence_band_eV": 0.0}, "structure": {"cell": {"a": 7.166, "b": 12.412, "c": 8.39, "beta": 106.54}, "sites": [["Cs", "2a", 0, 0, 0], ["Cs", "4g", 0, 0.332, 0], ["Pm", "4h", 0, 0.1666, 0.5], ["Y", "2d", 0, 0.5, 0.5], ["S", "4i", 0.2354, 0, 0.6864], ["S", "8j", 0.2253, 0.3366, 0.6858]], "relaxed_in": "r²SCAN+rVV10", "starting_structure": "a calculated one from the Alexandria database"}, "ground_state": {"method": "r²SCAN+rVV10", "program": "our DFT code", "energy_above_hull_meV_per_atom": 5, "magnetic_order_without_4f_moments": "none"}, "notes_on_the_results": {"notes": ["Two bands meet at the valence top, to within 5 meV.", "A check of the slopes at some points suggests that the interpolation makes the holes about 8% too heavy."]}, "run_times": {"this_property": ["Our DFT code, r²SCAN+rVV10 single point with band energies, 6 runs (12 atoms, 30 k-points): from 9 s (bands at 55 k-points) to 33 s (bands at 294 k-points) on 16 vCPUs, summing to 2.1 min.", "BoltzTraP2, band interpolation and Boltzmann transport (12 atoms, 7 bands, 630 irreducible k-points): 59 s on 4 vCPUs (AMD EPYC).", "Together these used 37 vCPU-minutes."]}}